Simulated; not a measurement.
{"formula": "Bi2Sn2S5", "space_group": "P-3m1", "property": "relaxed structure and formation energy", "method": {"name": "r²SCAN+rVV10", "program": "dft", "known_error": "On layered crystals in our tests, it missed measured formation enthalpies by 0.08 eV per atom and volumes by 1.9% on average. Its competing phases and elements may have used any of our builds. Put on one zero, their energies agreed within 0.13 meV per atom in nine of ten, but about one magnetic run in fifty ended in another state."}, "notes": ["The values with spin–orbit coupling rest on a further run, with no atom moved. All the others leave it out. In our tests on four compounds of Pb, formation energies lay 0.12 eV per atom below measured enthalpies on average without the coupling, and 0.03 below with it.", "The hull is built from a list of measured and predicted phases of these elements, in the same method. Most of those were relaxed by a learned potential and then loosely by DFT, which in a few left the potential's cell as it was.", "Without spin–orbit coupling, which lowers free atoms of Tl, Pb, Bi and Po, the cohesive energy is too high.", "A label such as S1 counts that element's sites, in the structure's order.", "The formation energy is relative to rhombohedral Bi, grey Sn and orthorhombic S₈.", "Our list of phases has no other structure of this formula, so none was compared.", "Its two gaps alone don't show whether spin–orbit coupling has inverted the bands.", "Without spin–orbit coupling, the gap in r²SCAN+rVV10 of a compound of Pb, Bi or Po can be far wider than the real one, as it is in PbTe and Bi₂Te₃.", "With spin–orbit coupling a gap in r²SCAN+rVV10 is usually too narrow, unless the bands are inverted, so it needn't be nearer the real one than the gap without."], "caution": "Some of these results are doubtful; see the notes after them.", "values": {"formation_energy_eV_per_atom": -0.426, "energy_above_hull_meV_per_atom": 58, "cohesive_energy_eV_per_atom": 3.47, "band_gap_eV": 0.51, "gap_is_direct": false, "least_direct_gap_eV": 0.64, "density_g_per_cm3": 5.94, "volume_Å3_per_atom": 25.32, "magnetic_order": "none", "formation_energy_with_spin_orbit_eV_per_atom": -0.355, "band_gap_with_spin_orbit_eV": 0.12, "least_direct_gap_with_spin_orbit_eV": 0.37, "dimensions_of_bonding": 2, "is_polar": false, "nearest_neighbours_Å": {"Bi–S": 2.73, "Sn–S": 2.87}, "neighbours": {"Bi": "6 S (3 at 2.73 and 3 at 3.00 Å)", "Sn": "6 S (3 at 2.87 and 3 at 2.89 Å) [SnS₆ octahedron]", "S1": "6 Sn at 2.89 Å", "S2": "3 Bi at 2.73 Å", "S3": "3 Sn at 2.87 Å and 3 Bi at 3.00 Å"}, "lowest_mixture_of_other_formulas": [{"formula": "Bi2S3", "space_group": "Pnma", "share_of_atoms": 0.556, "formation_energy_eV_per_atom": -0.454, "structure_is_from": "the Materials Project"}, {"formula": "SnS", "space_group": "Pnma", "share_of_atoms": 0.444, "formation_energy_eV_per_atom": -0.522, "structure_is_from": "the Materials Project"}], "energy_above_that_mixture_meV_per_atom": 58}, "structure": {"cell": {"a": 4.047, "c": 16.063}, "sites": [["Bi", "2c", 0, 0, 0.3269], ["Sn", "2d", "1/3", "2/3", 0.1063], ["S", "1a", 0, 0, 0], ["S", "2d", "1/3", "2/3", 0.4142], ["S", "2d", "1/3", "2/3", 0.79]], "relaxed_in": "r²SCAN+rVV10", "before_relaxation": {"source": "a calculated one, made by putting other elements into a structure from the Materials Project or the Crystallography Open Database and relaxing it with the learned potential PET-OMat", "space_group": "P-3m1", "cell": {"a": 4.078, "c": 16.97}, "sites": [["Bi", "2c", 0, 0, 0.3121], ["Sn", "2d", "1/3", "2/3", 0.1016], ["S", "1a", 0, 0, 0], ["S", "2d", "1/3", "2/3", 0.3957], ["S", "2d", "1/3", "2/3", 0.7996]]}}, "notes_on_the_results": {"notes": ["DFT reaches this structure both by itself and after a learned potential has taken the relaxation's first steps. No distortion of lower symmetry was looked for, except any that an order of spins or orbitals brings, so the crystal may be unstable against one.", "With a gap as narrow as this crystal's, r²SCAN+rVV10 can put the wrong valley lowest, as it does in Ge.", "Through its 6 S, Bi shares edges with 6 Bi and 3 Sn, and corners with 3 Sn. Through its 6 S, Sn shares edges with 3 Bi and 9 Sn, and corners with 3 Bi and 3 Sn (Sn–S–Sn 180°).", "The strongest bonds, judged by their lengths, form layers, and the shortest contact between those is S–S at 3.61 Å.", "No moments survive from a start with parallel spins.", "The band gap is indirect, from a point near k = (0, 0.41, 0.39) to Γ. The least direct gap lies at Γ. Here k is in the reciprocal axes of the conventional cell."]}, "run_times": {"relaxation_and_ground_state": ["r²SCAN+rVV10 single point, 3 runs (9 atoms): from 6 s (72 k-points) to 16 s (72 k-points, spin-polarised) on 4 vCPUs, summing to 34 s.", "r²SCAN+rVV10 relaxation, 3 runs (9 atoms): from 4 s (72 k-points, 2 steps) to 14 s (98 k-points, 8 steps) on 4 vCPUs, summing to 27 s.", "r²SCAN+rVV10 relaxation (9 atoms, 225 k-points, 4 steps): 8 s on 16 vCPUs (AMD EPYC).", "r²SCAN+rVV10 single point with band energies, 3 runs (9 atoms, 144 k-points): from 7 s (bands at 15 k-points) to 13 s (bands at 96 k-points) on 4 vCPUs, summing to 29 s.", "r²SCAN+rVV10+SOC single point with band energies (9 atoms, 72 k-points, bands at 10 k-points): 8 s on 4 vCPUs (AMD EPYC 9R05).", "r²SCAN+rVV10+SOC single point with band energies (9 atoms, 72 k-points, with a search for the band edges over many further k-points): 7 s on 16 vCPUs (AMD EPYC).", "Together these used 11 vCPU-minutes."]}}